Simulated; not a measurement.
{"formula": "RhSb3", "space_group": "Im-3", "property": "the thermal expansion, the Grüneisen parameter, and the volume and bulk modulus when warm", "method": {"name": "quasi-harmonic phonons, starting from the crystal as relaxed in r²SCAN", "program": "The DFT code; the learned potential PET-OMAD; the learned potential PET-MAD; the learned potential PET-OMat", "settings": {"functional": "r2SCAN", "axes": false}, "run_in": "r²SCAN", "by_quantity": ["bulk modulus: r²SCAN, Reuss's bound at 300 K", "Grüneisen parameter, linear thermal expansion: r²SCAN, quasi-harmonic to first order, at 300 K", "heat capacity: r²SCAN, quasi-harmonic to first order, at constant pressure, with the electrons' part, if any, at 300 K", "mean linear thermal expansion: r²SCAN, quasi-harmonic to first order"], "in_general": "Phonons at a few wavevectors are calculated with the crystal pulled and pushed, after relaxing it in the chosen functional. Grüneisen's relation gives the expansion, at the volume of 0 K. Further anharmonicity and magnetic disorder are left out. For 50 simple crystals at 300 K, PBEsol and r²SCAN were typically 5–10% off measurement, and one time in ten a quarter off (Adachi, 2009; Corruccini and Gniewek, 1961; others). The DFT code gives the forces and stresses. Our own scripts take the compliance and the phonons by finite differences, and sum over the modes. Learned potentials, on structures that they relaxed, usually guide the choice of wavevectors and swelling.", "caveats": ["Learned potentials only chose its wavevectors and screened its stability.", "This first-order formula was chosen here over the full quasi-harmonic one because it matched measured expansions better, and this crystal may have been among those compared."]}, "values": {"mean_linear_thermal_expansion_at_300_K_by_r²SCAN_in_10⁻⁶/K": 7.1, "mean_linear_thermal_expansion_from_300_to_1000_K_by_r²SCAN_in_10⁻⁶/K": 7.4, "mean_Grüneisen_parameter_at_300_K_by_r²SCAN": 1.31, "thermal_pressure_coefficient_at_300_K_by_r²SCAN_in_MPa/K": 2.05, "Reuss_bulk_modulus_at_300_K_by_r²SCAN_in_GPa": "94.3 (and 97.3 at 0 K without vibrations)", "heat_capacity_at_constant_pressure_at_300_K_by_r²SCAN_in_J/(K·mol_of_atoms)": 24.0, "volume_at_300_K_with_vibrations_by_r²SCAN_in_Å³_per_atom": "25.41 (and 25.23 without them)", "mean_linear_thermal_expansion_at_300_K_in_the_full_quasi-harmonic_approximation_by_r²SCAN_in_10⁻⁶/K": 7.4, "share_of_the_positive_part_of_the_expansion_at_300_K_that_modes_with_a_negative_Grüneisen_parameter_cancel_by_r²SCAN_in_%": 2}, "structure": {"cell": {"a": 9.312}, "sites": [["Rh", "8c", 0.25, 0.25, 0.25], ["Sb", "24g", 0, 0.1543, 0.3397]], "relaxed_in": "r²SCAN", "starting_structure": "a measured one from the Crystallography Open Database"}, "notes_on_the_results": {"notes": ["Thermal expansion, quasi-harmonic to first order, in the DFT code with r²SCAN. The phonons are frozen waves at one special wavevector, in a supercell of 32 atoms, with the crystal pulled and pushed by up to 0.8%. The wavevectors were chosen by the learned potentials PET-OMAD and PET-MAD, which give 7.8 and 7.7 × 10⁻⁶/K for the mean coefficient, on structures that the potentials relaxed and DFT didn't. In our tests such a set typically missed a denser one's mean coefficient by 1%, and one time in ten by 4%.", "At 300 K the mean linear coefficient is 7.1 × 10⁻⁶/K. The mean coefficient is 4.6 at 100 K, 6.6 at 200 K, 7.3 at 400 K, 7.4 at 500 K, 7.5 at 700 K, 7.5 at 1000 K and 7.5 at 1300 K, and averages 7.4 from 300 to 1000 K. The modes and the stiffness are kept as at 0 K, so a real crystal's coefficient usually rises further when hot.", "At 300 K the coefficient is the mean Grüneisen parameter, 1.31, times the heat capacity, 1.56 J/(K cm³), over three times the bulk modulus, 96.1 GPa by Reuss's bound, all at the volume that zero-point motion gives at 0 K. The first two multiply to the thermal pressure coefficient, by which the pressure rises at fixed volume: 2.05 MPa/K. The full quasi-harmonic approximation, which lets the crystal soften as it swells and here, as a simplification, takes each frequency as a straight line in the strain, gives 7.4 × 10⁻⁶/K, which is no surer.", "The lowest third of the modes, at 87 cm⁻¹ on average and with 87% of their kinetic energy on Sb, have a Grüneisen parameter of 0.51, and add 1.0 × 10⁻⁶/K to the mean coefficient. For the middle third (154 cm⁻¹, 91% on Sb) those are 1.56 and 2.8, and for the highest (209 cm⁻¹, 53% on Rh) 1.91 and 3.3. In our test, a finer set of wavevectors typically moved such a parameter by under 0.1, but by up to 0.4, and a frequency by up to 6%. Modes with a negative Grüneisen parameter cancel 2% of what the rest adds.", "Zero-point motion changes the static crystal's volume by +0.28%, and warming to 300 K by a further +0.44%, which makes 25.41 Å³ per atom. That takes the bulk modulus from the static crystal's 97.3 GPa to 94.3. The heat capacity at 300 K is 23.8 J/(K·mol of atoms) at constant volume, and 24.0 at constant pressure.", "The calculated modes' frequencies follow, in cm⁻¹ at the volume of 0 K, with each one's Grüneisen parameter under an even pressure in brackets. At H: 3 × 54 (−0.42), 3 × 79 (0.52), 3 × 84 (0.92), 3 × 92 (1.14), 3 × 112 (0.40), 3 × 126 (0.55), 2 × 134 (1.72), 146 (2.18), 3 × 151 (1.50), 165 (1.36), 2 × 165 (1.60), 2 × 170 (1.67), 3 × 171 (1.96), 3 × 184 (1.64), 3 × 195 (1.94), 208 (1.45), 214 (1.63), 3 × 215 (2.20), 3 × 228 (2.20), 2 × 228 (1.83).", "In DFT the crystal is stable at the wavevectors that were calculated, near the volume that zero-point motion gives it, and hasn't been tested elsewhere. The electrons are smeared by 0.25 eV, which can hide an instability that comes from states near the Fermi level. The crystal is stable throughout the zone in the learned potentials PET-OMAD, PET-MAD and PET-OMat, on structures that the potentials relaxed and DFT didn't. Left out are defects, melting and other changes of phase, and any anharmonicity beyond the modes' shift with strain."], "on_the_method": {"caveats": ["The wavevectors were chosen by the learned potentials PET-OMAD and PET-MAD, which give 7.8 and 7.7 × 10⁻⁶/K for the mean coefficient, on structures that the potentials relaxed and DFT didn't. In our tests such a set typically missed a denser one's mean coefficient by 1%, and one time in ten by 4%.", "For the middle third (154 cm⁻¹, 91% on Sb) those are 1.56 and 2.8, and for the highest (209 cm⁻¹, 53% on Rh) 1.91 and 3.3. In our test, a finer set of wavevectors typically moved such a parameter by under 0.1, but by up to 0.4, and a frequency by up to 6%."]}}, "run_times": {"this_calculation": ["The learned potential PET-OMAD, relaxation, and quasi-harmonic phonons in supercells (16-atom unit cell): 65 s on 4 vCPUs (AMD EPYC).", "The learned potential PET-MAD, relaxation, and quasi-harmonic phonons in supercells (16-atom unit cell): 67 s on 4 vCPUs (AMD EPYC).", "The learned potential PET-OMat, relaxation, and quasi-harmonic phonons in supercells (16-atom unit cell): 65 s on 4 vCPUs (AMD EPYC).", "r²SCAN single point, 10 runs (16 atoms, 5×5×5 k-mesh): 11 to 35 s each on 4 vCPUs, summing to 5.0 min.", "r²SCAN single point, 6 runs (32 atoms, 36 k-points): 56 s to 3.0 min each on 16 vCPUs, summing to 9.3 min.", "Together these used 3.0 vCPU-hours."]}}